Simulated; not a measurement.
{"formula": "SrSiO3", "space_group": "Pm-3m", "property": "point defect", "of": {"defect": "C on O's site"}, "method": {"name": "HSE06 supercell at one k-point, with the atoms held where r²SCAN left them after a search in PBEsol, and corrected for its size", "program": "VASP 6.6.1, with our DFT code for the band gap and the permittivities, and pydefect 0.10.1 for the correction"}, "notes": ["The remaining notes are on the crystal's structure and ground state.", "The gap in r²SCAN is typically 20 to 30% too narrow, by our tests."], "caution": "Some of these results are doubtful; see the notes after them.", "values": {"host_band_gap_eV": 4.71, "stable_charges": [4, 0, -1, -2], "further_charges_may_be_stable": true, "transition_levels": [{"charges": "+4/0", "above_valence_band_eV": 2.13, "below_conduction_band_eV": 2.58}, {"charges": "0/-1", "above_valence_band_eV": 3.44, "below_conduction_band_eV": 1.28}, {"charges": "-1/-2", "above_valence_band_eV": 4.24, "below_conduction_band_eV": 0.47}]}, "structure": {"cell": {"a": 3.658}, "sites": [["Sr", "1a", 0, 0, 0], ["Si", "1b", 0.5, 0.5, 0.5], ["O", "3c", 0, 0.5, 0.5]], "relaxed_in": "r²SCAN", "starting_structure": "a calculated one from the Materials Project"}, "ground_state": {"method": "r²SCAN", "program": "our DFT code", "energy_above_hull_meV_per_atom": 278, "magnetic_order": "none"}, "notes_on_the_results": {"notes": ["Charges from +4 to −2 were calculated, in a supercell of 80 atoms whose images lie 10.3 Å apart. There, at one mean-value k-point, away from Γ, VASP relaxed 24 defect structures with PBEsol, and then, with r²SCAN, the best at each charge that the defect held. A relaxation stops, often at its first step in the second functional, once it is predicted to gain under 4 meV more in the first or 8 meV in the second, and that gain is counted. One that runs out of steps may have up to 50 meV left. The size correction (after Kumagai and Oba) uses a static permittivity of 21.", "VASP then ran HSE06 on seven of the defect's structures and on the perfect cell, with the atoms held. Those are the states that were stable in r²SCAN or might become so, and the hybrid hasn't tested any other charge. The valence-band top is the perfect cell's highest level, moved by r²SCAN's step from its k-point to the true top, and the gap of 4.7 eV is HSE06's by our DFT code.", "As the Fermi level rises through the gap, the defect's charge goes from +4 to 0, then −1, then −2. (+4/0) lies 2.13 eV above the valence-band top and 2.58 eV below the conduction-band bottom. It takes more than one electron at once (negative U), and there the charge +3 lies 1.96 eV higher, +2 lies 0.80 eV higher and +1 lies 0.51 eV higher. (0/−1) lies 3.44 eV above the valence-band top and 1.28 eV below the conduction-band bottom. (−1/−2) lies 4.24 eV above the valence-band top and 0.47 eV below the conduction-band bottom.", "Counting from the valence-band top, the study from r²SCAN's energies, in the same gap, has (+4/0) at 2.03 eV; (0/−1) at 3.56 eV; (−1/−2) at 4.41 eV.", "At a charge of −2, it has 2 Si at 1.74 Å and 4 Sr at 2.54 Å, where O had 2 Si at 1.83 Å and 4 Sr at 2.59 Å. At a charge of −1, with one unpaired electron and 64% of the atoms' spin on one C, it has 2 Si at 1.81 Å and 4 Sr at 2.57 Å, where O had 2 Si at 1.83 Å and 4 Sr at 2.59 Å. At a charge of 0, with two unpaired electrons and 68% of the atoms' spin on one C, it has 2 Si at 1.89 Å and 4 Sr at 2.62 Å, where O had 2 Si at 1.83 Å and 4 Sr at 2.59 Å. At a charge of +4, it has 2 O at 1.26 to 1.31 Å, 1 Si at 1.73 Å and 2 Sr at 2.58 to 2.72 Å, where O had 2 Si at 1.83 Å and 4 Sr at 2.59 Å (of which 2 Sr are now 3.26 to 3.53 Å away and 1 Si is now 3.58 Å away), and lies 1.5 Å off the site, and one O atom has moved 2.3 Å towards the defect's site.", "No charge more positive than +4 was calculated, though it may reach one, so a level may be missing. Each charge's spin was chosen at a k-point that splits degenerate levels, and in PBEsol unless another came close there, so a higher one may be the true one. Only the nearest neighbours are listed, so longer bonds may be left out.", "HSE06 often makes so wide a gap too narrow, by a few tenths of an eV or, in the widest, by over 2 eV, so levels may lie further from one edge or both than is given, and one just inside the true gap may be missed.", "The remaining notes are on the crystal's structure and ground state.", "The crystal lies 278 meV per atom above another structure of this formula, a measured one (COD 2006166) in space group C2/c."], "on_the_method": {"known_error": "Only two deep acceptors' levels were checked, which were 0.06 and 0.13 eV deeper than measured."}}, "run_times": {"this_property": ["Our DFT code, r²SCAN single point (5 atoms, 256 k-points): 5 s on 4 vCPUs (Intel Xeon Platinum 8259CL).", "Our DFT code, HSE06 single point with band energies (5 atoms, 5×5×5 k-mesh, bands at 1 k-point): 6 s on 16 vCPUs (AMD EPYC).", "Our DFT code, r²SCAN single point with band energies (5 atoms, 500 k-points, bands at 4 k-points): 5 s on 4 vCPUs (AMD EPYC).", "Our DFT code, r²SCAN DFPT Γ-point phonons, permittivity and Born charges with their ground state (5 atoms, 256 k-points, further k-points of its own for the field's response): 11 s on 4 vCPUs (AMD EPYC).", "pydefect, finite-size charge corrections, 31 runs: 2 to 3 s each on 4 vCPUs, summing to 64 s.", "Its runs, timed or not, include those on the perfect crystal, and the semilocal search for the defect's structures."]}}